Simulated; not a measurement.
{"formula": "KC3O5N4H", "space_group": "P-1", "property": "spin–orbit splittings at the band edges", "method": {"name": "r²SCAN with spin–orbit coupling", "program": "dft", "known_error": "In our tests on 11 semiconductors with no atom heavier than tellurium, r²SCAN's split-off energies were typically 5% under the measured ones (in Carrier and Wei, arXiv:cond-mat/0403409), while its gaps are usually too narrow, and its spin splittings have had only one test against measurement (Sakano et al., arXiv:1205.3005)."}, "notes": ["The bands, and so the gap, were made self-consistent with spin–orbit coupling, with no atom moved.", "The crystal has an inversion, which with time reversal keeps every level twofold, so no band's spins are split.", "Coordinates of k are in the reciprocal axes of the conventional cell.", "The remaining notes are on the crystal's structure and ground state.", "The gap in r²SCAN is typically 20 to 30% too narrow, by our tests."], "structure": {"cell": {"a": 6.815, "b": 7.218, "c": 7.836, "alpha": 85.09, "beta": 82.54, "gamma": 65.01}, "sites": [["K", "2i", 0.1909, 0.1642, 0.4354], ["C", "2i", 0.2376, 0.1319, 0.902], ["C", "2i", 0.3903, 0.3282, 0.8403], ["C", "2i", 0.4876, 0.4552, 0.7418], ["O", "2i", 0.1611, 0.7176, 0.7737], ["O", "2i", 0.1991, 0.5404, 0.4042], ["O", "2i", 0.1983, 0.8244, 0.2863], ["O", "2i", 0.2804, 0.1776, 0.0501], ["O", "2i", 0.4222, 0.7771, 0.6247], ["N", "2i", 0.301, 0.2183, 0.7681], ["N", "2i", 0.2961, 0.6356, 0.3193], ["N", "2i", 0.3556, 0.6583, 0.7106], ["N", "2i", 0.3835, 0.3098, 0.0079], ["H", "2i", 0.1588, 0.0292, 0.9064]], "relaxed_in": "r²SCAN", "starting_structure": "a measured one from the Crystallography Open Database"}, "values": {"r²SCAN_gap_without_the_coupling_eV": 2.97, "r²SCAN_gap_with_the_coupling_eV": 2.97, "valence_top_at": "zone-boundary point k = (0, 0.5, 0.5)", "conduction_bottom_at": "near k = (0.04, −0.46, 0.25)", "valence_spin_splitting_meV": 0, "valence_spin_splitting_coefficient_α_eV_Å": 0, "conduction_spin_splitting_meV": 0, "conduction_spin_splitting_coefficient_α_eV_Å": 0}, "ground_state": {"method": "r²SCAN", "program": "dft", "energy_above_hull_meV_per_atom": 711, "magnetic_order": "none"}, "notes_on_the_results": {"notes": ["Without the coupling, neither edge is a threefold level that lies clear of the other bands, so no split-off energy is given."]}, "run_times": {"this_property": ["r²SCAN+SOC single point with band energies (28 atoms, 36 k-points, with a search for the band edges over many further k-points): 17 s on 16 vCPUs (AMD EPYC)."]}}